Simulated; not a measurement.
{"formula": "SrBi2Al2O7", "space_group": "R32", "property": "piezoelectric response", "method": {"name": "r²SCAN, from the Berry phases and stresses of strained cells, the Born charges and the vibrations at Γ, at 0 K", "program": "dft", "known_error": "In our tests of r²SCAN on three crystals like wurtzite, d₃₃ was 2 to 20% from the measured one, and a soft crystal's coefficients, or those whose electrons' and atoms' parts largely cancel, can be much further off."}, "notes": ["The coefficients are the independent ones of one domain, in Voigt's notation, with x along a and y in the plane of a and b. e is for a held strain, and d for a free crystal. Both change sign in the inverted crystal.", "The values leave out spin–orbit coupling.", "The remaining notes are on the crystal's structure and ground state.", "With spin–orbit coupling a gap in r²SCAN is usually too narrow, so it needn't be nearer the real one than the gap without."], "caution": "Some of these results are doubtful; see the notes after them.", "structure": {"cell": {"a": 5.433, "c": 23.368}, "sites": [["Sr", "3a", 0, 0, 0], ["Bi", "6c", 0, 0, 0.2178], ["Al", "6c", 0, 0, 0.4254], ["O", "3b", 0, 0, 0.5], ["O", "18f", 0.0094, 0.3777, 0.0681]], "relaxed_in": "r²SCAN", "starting_structure": "a calculated one from the Open Quantum Materials Database"}, "values": {"largest_longitudinal_e_C_per_m2": null, "largest_longitudinal_d_pC_per_N": null, "largest_shear_d_pC_per_N": null, "size_of_hydrostatic_d_pC_per_N": null, "largest_longitudinal_g_mV_m_per_N": null, "largest_thickness_coupling_k2_percent": null, "largest_shear_thickness_coupling_k2_percent": null, "largest_clamped_film_e31f_C_per_m2": null, "largest_harvesting_figure_GPa": null, "e_C_per_m2": null, "d_pC_per_N": null}, "ground_state": {"method": "r²SCAN", "program": "dft", "energy_above_hull_meV_per_atom": 63, "magnetic_order": "none"}, "notes_on_the_results": {"notes": ["The numbers that follow are only as calculated, and are too unsure to count as results. A small error in the forces would change the coefficients e by more than a quarter, mostly through the vibration at 36 cm⁻¹. That vibration's kinetic energy is 48% Bi and 44% O.", "Piezoelectric stress coefficients, with x along a and y in the plane of a and b: e₁₁ = −0.34 and e₁₄ = 0.20 C/m². Strain coefficients, for a free crystal, as calculated but too unsure to count: d₁₁ = −7.8 and d₁₄ = 11.7 pC/N.", "Elastic constants, with the atoms free and no field: C₁₁ = 113, C₁₂ = 66.6, C₁₃ = 26.6, C₃₃ = 100, C₄₄ = 19.3 and C₁₄ = 1.9 GPa.", "The longitudinal e is largest in size along a, at −0.34 C/m². Of that, −0.40 comes from the electrons with the atoms held, and +0.06 from the atoms' shifts, to which the vibration at 717 cm⁻¹ (59% O and 41% Al, by kinetic energy) gives +0.28.", "The coupling k² of a plate's longitudinal thickness vibration is too unsure to count as a result, since a strain or a vibration is so soft that a small error in its stiffness would change it by more than a quarter. A shear thickness vibration's k² is too unsure to count as a result, since a small error in the forces would change it by more than a quarter.", "A clamped film's transverse coefficient e₃₁,f is too unsure to count as a result, since a small error in the forces would change it by more than a quarter.", "The strain coefficients d are too unsure to count one by one, since together they would change by more than a quarter with C₁₁, C₂₂, … C₆₆ each 1 GPa stiffer and the vibrations stiffer by their likely error. Most of that change comes from the vibrations, the lowest of which is at 36 cm⁻¹. So stiffened, the largest longitudinal d would be 3.6 pC/N, a plate's largest voltage coefficient g would be 32.1 mV m/N and the largest shear coefficient would be 8.3 pC/N. The crystal isn't polar, so an equal pressure on all sides gives no polarisation.", "Those oversensitive figures came out as follows: the longitudinal k² 0.8%, the shear k² 5.0%, e₃₁,f 0.62 C/m², e₃₁,f²/ε 3.0 GPa, the largest longitudinal d 7.8 pC/N, a plate's largest g 58.3 mV m/N and the largest shear coefficient 17.5 pC/N.", "The remaining notes are on the crystal's structure and ground state.", "Without spin–orbit coupling, a wide gap in r²SCAN of an oxide of Bi is typically within about 10% of the measured edge of absorption."]}, "run_times": {"this_property": ["r²SCAN DFPT Γ-point phonons, permittivity and Born charges with their ground state (12 atoms, 49 k-points, further k-points of its own for the field's response): 17 s on 16 vCPUs (AMD EPYC).", "r²SCAN single point with Berry-phase polarisation, 5 runs (12 atoms, 5×5×5 k-mesh): 14 to 27 s each on 4 vCPUs (Intel Xeon), summing to 2.0 min.", "Together these used 12 vCPU-minutes."]}}